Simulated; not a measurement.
{"formula": "NbCoRhGa", "space_group": "F-43m", "property": "magnetic ground state among collinear orders", "method": {"name": "r²SCAN", "program": "dft", "known_error": "On metals of V to Ni other than oxides and halides in our tests, it told rightly whether a magnet has a net moment or is an antiferromagnet in 82 of 96, made strong magnets' net moments 14% too large on average, and gave moments to 13 of 22 that have no magnetic order. Its competing phases and elements may have used any of our builds. Put on one zero, their energies agreed within 0.13 meV per atom in nine of ten, but about one magnetic run in fifty ended in another state."}, "notes": ["The moments are spins alone, and a site's is that within a sphere whose radius is about 0.4 of its atom's shortest bond.", "The polarisation is averaged over about 0.1 eV.", "r²SCAN puts the magnetic metals Cr, Fe and Co too low in energy beside many of their compounds, so one that has been made can seem unstable, most of all where that element is among its competing phases.", "r²SCAN can give a metal moments that are too large, or that the real one lacks, and can choose the wrong order."], "caution": "Some of these results are doubtful; see the notes after them.", "values": {"magnetic_order": "ferromagnetic", "kind_of_order_is_decided_in_this_method": true, "net_moment_μB_per_formula_unit": 2.0, "magnetisation_T": 0.41, "site_moments_μB": {"Nb": 0.09, "Co": 1.68, "Rh": 0.28}, "spin_polarisation_at_fermi_level_percent": 100, "whole_band_gap_of_the_insulating_spin_eV": 0.68, "list_of_orders": [{"order": "parallel spins", "energy_meV_per_magnetic_atom": 0}, {"order": "spins opposed in half of the Co–Co pairs at 4.32 Å", "energy_meV_per_magnetic_atom": 29}, {"order": "spins opposed in 2/3 of the Co–Co pairs at 4.32 Å", "energy_meV_per_magnetic_atom": 34}]}, "structure": {"cell": {"a": 6.1}, "sites": [["Nb", "4a", 0, 0, 0], ["Co", "4c", 0.25, 0.25, 0.25], ["Rh", "4d", 0.75, 0.75, 0.75], ["Ga", "4b", 0.5, 0.5, 0.5]], "relaxed_in": "r²SCAN", "starting_structure": "a calculated one from the Alexandria database"}, "ground_state": {"method": "r²SCAN", "program": "dft", "energy_above_hull_meV_per_atom": 26}, "notes_on_the_results": {"notes": ["By their coarse meshes of k-points, the list's energies can be several meV off.", "The crystal's relaxation moved far from the starting structure.", "The crystal's relaxation began in space group I-4m2 with 4 atoms in the primitive cell, and ended within 0.03 Å of the higher symmetry of space group F-43m.", "This is the lowest state found from 12 collinear starts. The list's distances and energies, per Co, are from rougher runs with fewer k-points, on one structure close to the final one. With the two compared states relaxed and with the full k-points, the best other state lies 29 meV per Co higher.", "It is a half-metal, with its gap in the minority spin."]}}